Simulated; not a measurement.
{"series": "on bare Ru(0001): MMe₃ dissociates at its bond to Me", "what_changes": "the central atom M", "about": "These values are gathered from the members' own records, and the series may have further members that aren't given here. A pair of members is compared in the methods that have both. The methods disagree on it if two put it in opposite orders, each by more than any stated margin, and it's otherwise too close to tell if one is within that margin. Signs are counted likewise. A percentage is null where the mean size is within the margin. Agreement between methods doesn't show that they're right.", "quantities": [{"quantity": "the largest rise on the whole way from the reactants to the products, any desorption included, in eV", "methods_and_checks": ["Plane-wave PAW DFT on slabs in the DFT code, with no zero-point terms. A learned potential proposed the structures, r²SCAN+rVV10 converged them, and any other method is a single point on those. This sort of step missed our check against measurements. Against 10 barriers from the gas to the dissociation of H₂, CH₄ and NH₃ on elemental metals, derived from experiments, r²SCAN+rVV10 was off by 0.34 eV on average (55% of their mean size), and too low in 9. Of 24 differences over 0.3 eV between those cases, r²SCAN+rVV10 had the right sign in 24, and was off by 0.26 eV (35%) on average. Most of the references are for a rigid face, where ours relaxes. That of H₂ on Ru is on the way in from the gas, where ours is a later saddle. No precursor was checked. RPBE has no dispersion term, so can put a state that dispersion binds, as it does a large adsorbed molecule, far too high. The methods' agreement is therefore also counted without it."], "members": [{"member": "Al (monomer)", "note": "A path with no barrier was found. The rise from the adsorbed complex is unknown."}, {"member": "Ga", "note": "No saddle was found. Its own record lists a doubt.", "r²SCAN+rVV10": 0.0}, {"member": "In", "note": "No saddle was found.", "r²SCAN+rVV10": 0.0}]}, {"quantity": "the reaction energy, in eV", "methods_and_checks": ["Plane-wave PAW DFT on slabs in the DFT code, with no zero-point terms. A learned potential proposed the structures, r²SCAN+rVV10 converged them, and any other method is a single point on those. This sort of step missed our check against measurements. Against 10 barriers from the gas to the dissociation of H₂, CH₄ and NH₃ on elemental metals, derived from experiments, r²SCAN+rVV10 was off by 0.34 eV on average (55% of their mean size), and too low in 9. Of 24 differences over 0.3 eV between those cases, r²SCAN+rVV10 had the right sign in 24, and was off by 0.26 eV (35%) on average. Most of the references are for a rigid face, where ours relaxes. That of H₂ on Ru is on the way in from the gas, where ours is a later saddle. No precursor was checked. RPBE has no dispersion term, so can put a state that dispersion binds, as it does a large adsorbed molecule, far too high. The methods' agreement is therefore also counted without it."], "members": [{"member": "Al (monomer)", "r²SCAN+rVV10": -2.61, "rev-vdW-DF2": -2.21, "RPBE": -0.77}, {"member": "Ga", "note": "Its own record lists a doubt.", "r²SCAN+rVV10": -2.55, "rev-vdW-DF2": -2.24, "RPBE": -0.87}, {"member": "In", "r²SCAN+rVV10": -3.01, "rev-vdW-DF2": -2.67, "RPBE": -1.28}], "agreement": {"margin": 0.03, "all methods but RPBE": {"on_each_member's_sign": {"agree": 3, "disagree": 0}, "on_each_pair's_order": {"agree": 2, "disagree": 0, "too_close_to_tell": 1}}, "all methods": {"on_each_member's_sign": {"agree": 3, "disagree": 0}, "on_each_pair's_order": {"agree": 2, "disagree": 1}}, "rev-vdW-DF2 against r²SCAN+rVV10": {"on_each_member's_sign": {"agree": 3, "disagree": 0}, "on_each_pair's_order": {"agree": 2, "disagree": 0, "too_close_to_tell": 1}, "mean_difference": 0.35, "mean_absolute_difference_as_percent_of_the_mean_size": 12.9, "mean_absolute_difference_in_changes_between_members_as_percent_of_their_mean_size": 19.6}, "RPBE against r²SCAN+rVV10": {"on_each_member's_sign": {"agree": 3, "disagree": 0}, "on_each_pair's_order": {"agree": 2, "disagree": 1}, "mean_difference": 1.75, "mean_absolute_difference_as_percent_of_the_mean_size": 64.3, "mean_absolute_difference_in_changes_between_members_as_percent_of_their_mean_size": 34.8}}}]}